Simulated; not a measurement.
{"material": "amorphous Hf₄₃Zr₃₉Ta₁₈ oxide", "family": "amorphous high-κ oxides", "design": {"base": "Hf", "second": "Ta", "second_percent": 18, "third": "Zr", "third_percent": 39, "fourth": null, "fourth_percent": 0, "nitrogen": 0}, "nominal_atomic_percent": {"Hf": 13.92, "O": 67.64, "Ta": 5.83, "Zr": 12.62}, "method": "One cell of this glass, which learned potentials quenched from the melt and DFT then relaxed. One cell's values scatter about the glass's. Springs kept the hot anions from pairing. So fast a quench leaves more disorder than a real glass has, and the composition may really crystallise or unmix. VASP then calculated the cells in r²SCAN+rVV10 at one k-point, without spin. A cell counts as relaxed if no force is over 0.15 eV/Å. A learned potential proposes how the ions follow a strain or a field, and directions in which it slides are pinned. That can leave one cell's modulus a fifth too high. The moduli are Voigt's averages, an upper bound. Neighbours are counted within 1.32 times the cation's usual distance to its three nearest anions, and their means are over the cations. The mean bond length averages each kind of bond's median. The formation energy is from the elements' crystals and molecules, whose runs had their own cutoff and k-meshes, with no correction. The electrons' responses are plain r²SCAN's. The spectrum is of independent electrons on a finer mesh, with the empty bands raised by HSE06's shift. Tauc's line is fitted where α is 30,000 to 200,000 per cm, and no gap is given where it ends well below the cells' lowest transitions. The index is at 633 nm, from ε∞ in a finite field, with that spectrum's dispersion.", "check_against_measurements": {"summary": "Against measurements on dense films and bulk glasses of oxides and oxynitrides, this method's mean error, and its root-mean-square error in a change, were: density 1% low and 5% (45 cases); Young's modulus 18% low and 21% (29 cases); index 1% high and 3% (34 cases); dielectric constant κ 3% low and 37% (76 cases); Tauc gap 13% low and 23% (31 cases, and 1 with no value). Over amorphous materials of all sorts, they were 1% high and 2% for 50 bond lengths, and 1% high and 13% for 53 coordination numbers. No formation energy or thermal conductivity was compared.", "properties": {"density": {"bar": "met", "least_change_taken_as_resolved": "12%"}, "Young's modulus": {"bar": "missed, with an error in a change of 21% (23% among films), against a bar of 11% and 64% for predicting no change", "least_change_taken_as_resolved": "26%"}, "refractive index": {"bar": "missed, with an error in a change of 4.1% among films, against a bar of 3.5% and 19% for predicting no change", "least_change_taken_as_resolved": "7%"}, "dielectric constant κ": {"bar": "missed, with an error in a change of 37% (45% among films), against a bar of 15% and 90% for predicting no change", "least_change_taken_as_resolved": "57%"}, "Tauc gap": {"bar": "missed, with an error in a change of 23%, against a bar of 9% and 39% for predicting no change", "least_change_taken_as_resolved": "26%"}, "mean bond length": {"bar": "missed, with an error in a change of 2.7% among films, against a bar of 2% and 22% for predicting no change", "least_change_taken_as_resolved": "4%"}, "mean coordination number": {"bar": "missed, with an error in a change of 13% (15% among films), against a bar of 10% and 69% for predicting no change", "least_change_taken_as_resolved": "17%"}}}, "known_limit": "In the comparison with measurements, five of nine films with much La or Zr had a calculated κ of 1.6 to 1.8 times the measured one, though two of LaLuO₃ had a third too little. So a rise in κ that comes from adding either may not be real.", "atoms_in_the_cell": {"Hf": 14, "O": 69, "Ta": 6, "Zr": 13}, "density_g_per_cm3": 7.797, "youngs_modulus_gpa": 175.211, "mean_coordination": 6.545, "mean_bond_length_angstrom": 2.101, "formation_energy_ev_per_atom": -3.574, "static_dielectric_constant": 19.983, "refractive_index": 2.163, "tauc_gap_ev": 4.898, "bulk_modulus_gpa": 155.77, "shear_modulus_gpa": 66.745, "electronic_dielectric_constant": 4.52, "hse06_gap_between_levels_at_gamma_ev": 4.741, "failures": [], "structure_from_the_learned_potential": {"cubic_cell_side_angstrom": 10.825, "positions_angstrom": {"Hf": [[7.5, 10.212, 1.94], [9.873, 3.875, 5.739], [6.399, 4.688, 10.578], [10.567, 1.365, 3.65], [7.215, 7.251, 2.284], [2.112, 3.263, 3.161], [9.528, 7.393, 10.741], [4.965, 1.402, 8.771], [3.953, 2.872, 0.632], [1.33, 5.374, 0.615], [6.471, 7.352, 8.624], [6.148, 8.121, 5.351], [4.73, 5.473, 3.567], [1.926, 0.504, 6.359]], "O": [[4.952, 10.46, 9.635], [2.869, 9.384, 10.569], [2.954, 1.809, 4.587], [1.506, 9.307, 2.551], [1.329, 1.355, 2.467], [3.742, 1.222, 1.792], [10.739, 3.77, 7.567], [7.775, 0.018, 5.835], [5.331, 1.7, 5.223], [7.674, 6.284, 10.144], [6.062, 8.641, 1.32], [3.797, 7.04, 2.491], [1.045, 0.61, 10.199], [7.719, 3.348, 6.121], [9.948, 9.355, 7.249], [4.969, 9.419, 4.364], [0.267, 7.121, 1.538], [6.143, 5.59, 1.67], [5.436, 4.517, 5.387], [7.983, 3.677, 0.603], [3.815, 9.678, 2.223], [0.449, 1.055, 7.681], [9.657, 5.047, 4.064], [5.782, 2.594, 10.441], [0.655, 3.047, 4.599], [6.975, 1.028, 8.45], [9.908, 2.856, 2.313], [1.771, 9.733, 7.803], [4.127, 3.776, 2.602], [0.465, 6.025, 6.149], [5.307, 3.079, 7.511], [1.149, 5.072, 2.718], [3.326, 4.859, 7.316], [7.934, 8.594, 9.154], [0.183, 10.791, 5.076], [8.018, 8.325, 6.268], [9.28, 2.096, 5.02], [2.643, 6.703, 10.705], [4.79, 7.598, 9.685], [6.392, 6.58, 4.022], [2.708, 10.023, 4.913], [1.633, 7.235, 4.186], [10.739, 8.875, 10.141], [4.314, 4.776, 10.717], [5.705, 8.919, 7.427], [2.993, 7.249, 7.894], [2.383, 2.406, 7.12], [2.981, 4.649, 4.696], [8.594, 8.56, 1.288], [9.242, 0.243, 9.074], [9.025, 0.062, 3.224], [5.561, 5.381, 8.751], [4.02, 7.198, 5.079], [8.883, 6.099, 2.065], [10.305, 5.377, 10.738], [3.217, 2.121, 9.716], [3.838, 0.299, 7.375], [10.039, 6.772, 8.722], [7.3, 3.382, 3.395], [7.518, 8.818, 3.735], [1.883, 4.632, 9.45], [6.346, 6.482, 6.766], [7.635, 3.859, 8.848], [6.353, 0.662, 3.095], [8.69, 5.421, 6.965], [9.968, 7.788, 4.56], [7.896, 0.709, 0.607], [2.022, 3.482, 1.028], [10.063, 2.81, 9.766]], "Ta": [[6.55, 4.533, 6.998], [8.608, 4.111, 2.351], [10.8, 6.537, 3.311], [0.191, 10.249, 8.917], [3.478, 5.726, 9.108], [2.987, 8.591, 3.718]], "Zr": [[3.766, 9.345, 8.498], [4.118, 8.146, 0.753], [9.773, 7.202, 6.815], [3.886, 3.143, 5.964], [4.432, 0.492, 3.732], [8.183, 1.91, 9.932], [7.273, 1.736, 4.71], [2.476, 6.234, 6.072], [9.216, 9.658, 4.924], [9.528, 4.694, 8.92], [2.137, 10.673, 1.24], [1.21, 2.508, 8.916], [7.901, 10.094, 7.82]]}}, "structure_relaxed_by_dft": {"cubic_cell_side_angstrom": 10.775, "positions_angstrom": {"Hf": [[7.455, 10.165, 1.93], [9.841, 3.851, 5.721], [6.375, 4.663, 10.519], [10.502, 1.357, 3.616], [7.195, 7.225, 2.282], [2.105, 3.241, 3.144], [9.501, 7.375, 10.689], [4.928, 1.388, 8.735], [3.956, 2.862, 0.645], [1.33, 5.367, 0.625], [6.462, 7.318, 8.577], [6.118, 8.081, 5.326], [4.726, 5.435, 3.57], [1.896, 0.517, 6.305]], "O": [[4.952, 10.398, 9.608], [2.84, 9.345, 10.485], [2.91, 1.787, 4.577], [1.482, 9.271, 2.541], [1.301, 1.363, 2.423], [3.707, 1.219, 1.799], [10.686, 3.761, 7.55], [7.713, 10.774, 5.804], [5.293, 1.683, 5.208], [7.67, 6.241, 10.068], [6.032, 8.596, 1.317], [3.788, 6.997, 2.48], [1.031, 0.626, 10.146], [7.699, 3.34, 6.073], [9.906, 9.325, 7.204], [4.943, 9.334, 4.287], [0.283, 7.102, 1.534], [6.171, 5.532, 1.67], [5.417, 4.481, 5.35], [7.975, 3.666, 0.561], [3.782, 9.637, 2.184], [0.428, 1.06, 7.638], [9.569, 5.009, 4.04], [5.768, 2.588, 10.408], [0.641, 3.034, 4.584], [6.933, 1.034, 8.401], [9.843, 2.848, 2.299], [1.76, 9.691, 7.744], [4.116, 3.743, 2.603], [0.424, 5.927, 6.06], [5.284, 3.065, 7.489], [1.137, 5.046, 2.722], [3.318, 4.838, 7.284], [7.922, 8.554, 9.122], [0.199, 10.749, 5.045], [7.988, 8.265, 6.249], [9.239, 2.057, 5.013], [2.63, 6.695, 10.658], [4.774, 7.558, 9.625], [6.383, 6.536, 4.011], [2.72, 9.972, 4.91], [1.63, 7.205, 4.189], [10.715, 8.847, 10.111], [4.299, 4.774, 10.686], [5.702, 8.884, 7.389], [2.956, 7.222, 7.851], [2.375, 2.401, 7.105], [2.963, 4.624, 4.673], [8.557, 8.53, 1.279], [9.191, 0.245, 9.034], [8.977, 0.062, 3.204], [5.534, 5.359, 8.705], [4.021, 7.141, 5.059], [8.875, 6.093, 2.061], [10.253, 5.353, 10.712], [3.206, 2.108, 9.693], [3.832, 0.302, 7.343], [10.05, 6.742, 8.678], [7.222, 3.354, 3.353], [7.489, 8.773, 3.724], [1.867, 4.627, 9.422], [6.3, 6.448, 6.722], [7.587, 3.826, 8.791], [6.312, 0.652, 3.085], [8.625, 5.407, 6.964], [9.932, 7.755, 4.551], [7.85, 0.724, 0.618], [2.025, 3.479, 1.028], [10.026, 2.803, 9.738]], "Ta": [[6.532, 4.511, 6.967], [8.541, 4.106, 2.33], [10.73, 6.489, 3.299], [0.185, 10.203, 8.854], [3.467, 5.713, 9.062], [2.978, 8.545, 3.693]], "Zr": [[3.741, 9.301, 8.456], [4.096, 8.115, 0.738], [9.72, 7.161, 6.781], [3.867, 3.124, 5.949], [4.396, 0.484, 3.716], [8.145, 1.903, 9.882], [7.237, 1.728, 4.683], [2.447, 6.198, 6.029], [9.183, 9.614, 4.915], [9.478, 4.681, 8.909], [2.096, 10.635, 1.209], [1.203, 2.504, 8.896], [7.839, 10.061, 7.787]]}}, "run_times": ["melt and quench on the learned potential PET-MAD-S 1.6 (with VASP's single points, to correct its pressure), 6 runs (99 to 102 atoms): 4,532 to 11,235 s each on 4 vCPUs (AMD EPYC, Intel Xeon).", "r²SCAN+rVV10 relaxation in VASP, 6 runs (99 to 102 atoms): 273 to 504 s each on 16 vCPUs (AMD EPYC, Intel Xeon).", "r²SCAN response to a field in VASP, 4 runs (99 to 102 atoms): 836 to 2,728 s each on 16 vCPUs (AMD EPYC, Intel Xeon).", "r²SCAN+rVV10 force constants in VASP, 4 runs (99 to 102 atoms): 440 to 949 s each on 16 vCPUs (AMD EPYC, Intel Xeon).", "r²SCAN+rVV10 elastic constants in VASP, 6 runs (99 to 102 atoms): 639 to 2,697 s each on 16 vCPUs (AMD EPYC).", "HSE06 levels in VASP, 4 runs (99 to 102 atoms): 194 to 345 s each on 16 vCPUs (AMD EPYC, Intel Xeon).", "r²SCAN optical spectrum in VASP, 4 runs (99 to 102 atoms): 977 to 1,874 s each on 16 vCPUs (AMD EPYC)."]}